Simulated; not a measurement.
{"formula": "MgNiSn3", "space_group": "Cmmm", "property": "electric field gradients and quadrupole couplings", "method": {"name": "r²SCAN", "program": "our DFT code", "known_error": "In our tests on 74 crystals, 83 quadrupole couplings of various elements lay typically 10% from the measured ones, and within 25% four times in five, though small ones can be far off."}, "notes": ["The gradients are for atoms at rest. Vzz is the tensor's principal value of largest size. A coupling is the size of eQVzz/h, for the isotope's tabulated quadrupole moment Q (Stone, IAEA, INDC(NDS)-0833, 2021). A site's number counts its element's sites in the structure's order.", "Spin–orbit coupling is left out, which can move the gradients at and beside Sn. In our tests it moved some heavy elements' by next to nothing, and Bi's in Bi₂Se₃ by over half.", "The gradient at Ni is less sure than the known error says. In our repeats of gradients over 0.3 × 10²¹ V/m² that passed our other checks, our DFT code's and VASP's sizes differed by over a quarter at 17 of 48 sites of Ni and 12 of 44 of Ir, against 4% of all others.", "The remaining notes are on the crystal's structure and ground state.", "r²SCAN puts grey tin, the reference for Sn, about 0.1 eV per atom too far below white tin, the metal (against the real difference in Mehl et al., arXiv:2010.07168). So a metal's formation energy can be about 0.1 eV too high for each Sn atom, as our fit to measured intermetallics also finds, with a wide scatter. That changes its energy above the hull only where elemental Sn is a competing phase."], "caution": "Some of these results are doubtful; see the notes after them.", "structure": {"cell": {"a": 4.366, "b": 24.291, "c": 4.364}, "sites": [["Mg", "4i", 0, 0.16, 0], ["Ni", "4j", 0, 0.3872, 0.5], ["Sn", "4i", 0, 0.4404, 0], ["Sn", "4j", 0, 0.0601, 0.5], ["Sn", "4j", 0, 0.2868, 0.5]], "relaxed_in": "r²SCAN", "starting_structure": "a guess, made by putting other elements into a known structure and scaling its cell"}, "values": {"sites": {"Mg": {"Vzz_1e21_V_per_m2": 0.35, "asymmetry": 0.3, "Vzz_axis": "along b", "isotope": "25Mg", "quadrupole_coupling_size_MHz": 1.67, "highest_NQR_line_MHz": 0.493}, "Ni": {"Vzz_1e21_V_per_m2": -2.13, "asymmetry": 0.25, "isotope": "61Ni", "quadrupole_coupling_size_MHz": 8.35, "highest_NQR_line_MHz": 4.22}, "Sn1": {"Vzz_1e21_V_per_m2": 13.8, "asymmetry": 0.33}, "Sn2": {"Vzz_1e21_V_per_m2": 13.2, "asymmetry": 0.42}, "Sn3": {"Vzz_1e21_V_per_m2": -15.3, "asymmetry": 0.58}}}, "ground_state": {"method": "r²SCAN", "program": "our DFT code", "energy_above_hull_meV_per_atom": 171, "magnetic_order": "none"}, "notes_on_the_results": {"notes": ["At Ni, Sn1, Sn2 and Sn3, a coarser mesh of k-points may change the gradient by up to a quarter, or by 0.04 × 10²¹ V/m² where it is small."]}, "run_times": {"this_property": ["Our DFT code, r²SCAN single point with electric field gradients, 2 runs (10 atoms): 12 s (810 k-points) and 26 s (1,760 k-points) on 16 vCPUs (AMD EPYC)."]}}